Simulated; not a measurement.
{"formula": "Ca5(BO3)3F", "space_group": "Cm", "property": "self-trapping of a carrier as a small polaron", "of": {"carrier": "electron"}, "method": {"name": "r²SCAN supercell at one k-point, searched from several distortions in PBEsol, with the carrier's self-interaction avoided by taking its energy from an orbital of the distorted, neutral cell and its forces from a run with a twentieth of it, and corrected for the cell's size", "program": "VASP 6.6.1, with our DFT code for the permittivities, and pydefect 0.10.1 for the correction", "known_error": "In 34 cases in oxides and halides, of which only three were free holes, it agreed with measurement on whether a carrier traps itself."}, "notes": ["The remaining notes are on the crystal's structure and ground state.", "The gap in r²SCAN is typically 20 to 30% too narrow, by our tests."], "caution": "Some of these results are doubtful; see the notes after them.", "structure": {"cell": {"a": 8.122, "b": 16.041, "c": 3.534, "beta": 100.77}, "sites": [["Ca", "2a", 0, 0, 0], ["Ca", "4b", 0.112, 0.3824, 0.2933], ["Ca", "4b", 0.235, 0.1783, 0.6357], ["B", "2a", 0.3542, 0, 0.6758], ["B", "4b", 0.4194, 0.304, 0.0495], ["O", "2a", 0.1822, 0, 0.5869], ["O", "4b", 0.0569, 0.1453, 0.06], ["O", "4b", 0.2639, 0.3272, 0.8476], ["O", "4b", 0.4321, 0.2282, 0.2368], ["O", "4b", 0.4413, 0.0742, 0.7212], ["F", "2a", 0.7952, 0, 0.3928]], "relaxed_in": "r²SCAN", "starting_structure": "a measured one from the Crystallography Open Database"}, "values": {"trapping_energy_eV": null}, "ground_state": {"method": "r²SCAN", "program": "our DFT code", "energy_above_hull_meV_per_atom": 4, "magnetic_order": "none"}, "notes_on_the_results": {"notes": ["The supercell has 72 atoms, and its images lie 9.7 Å apart. In that cell, at one mean-value k-point, away from Γ, VASP relaxed four starting distortions with PBEsol, and then with r²SCAN the lowest that stayed localised. In r²SCAN, at that k-point, the undistorted cell's lowest empty orbital is 57% on Ca and 35% on O, counting only what lies within spheres about the atoms, which would miss much of it if it is s-like. The electron's level is the energy of the lowest empty orbital of the distorted, neutral cell.", "The numbers below aren't settled, and the electron may not be trapped at all, since it is spread over many atoms, and bound only by the correction for the cell's size.", "The electron traps itself, and gains 0.48 eV over a free one at the conduction-band bottom. Its level lies 2.46 eV below that edge, and the distortion costs 1.98 eV of that.", "24% of its orbital is on one B, with 36% in all on three O and 15% in all on two Ca nearby. The B's 3 bonds to O, of 1.38 Å, lengthen by 0.05 Å. The B moves 0.30 Å out of the plane of those three.", "These energies already include pydefect's correction for the cell's small size, mostly for the ions' polarisation beyond it. It lowers the electron's energy by 0.49 eV and deepens its level by 1.00 eV, but those parts depend on the supercell, and only the totals belong to the crystal. The correction uses a high-frequency permittivity of 2.7 to 2.9 by axis, and a static permittivity of 7.2 to 14.9 by axis.", "The conduction-band bottom hardly lies on B, so a better functional would move it and the trapped level differently, and the energy is less certain than usual.", "Hopping barrier: not settled, since at a hop's midpoint the carrier spreads too far for this cell to show whether it is still bound."]}, "run_times": {"this_property": ["Our DFT code, r²SCAN single point (18 atoms, 48 k-points): 20 s on 4 vCPUs (Intel Xeon).", "Our DFT code, r²SCAN DFPT Γ-point phonons, permittivity and Born charges with their ground state (18 atoms, 48 k-points, further k-points of its own for the field's response): 5 s on one H100 GPU.", "pydefect, finite-size charge corrections, 4 runs: 4 to 6 s each on 4 vCPUs, summing to 20 s."]}}